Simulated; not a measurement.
{"formula": "InP3O9", "space_group": "Cc", "property": "infrared spectrum", "method": {"name": "r²SCAN, from the harmonic vibrations at Γ and the Born charges", "program": "dft", "known_error": "In our tests of r²SCAN on 200 measured infrared and Raman lines of 41 crystals, half of the frequencies were within 1.6% and nine in ten within 7%, soft ones worst, but no intensity was compared with a measurement."}, "notes": ["By symmetry, the optical modes are 37A′ + 38A″, seen in both Raman and infrared spectra.", "Only a few kinds of bond are examined in naming a mode's motion, so it may also stretch others.", "The lines are at their harmonic, transverse frequencies. Stability away from Γ wasn't calculated. Intensities are areas, averaged over directions and for a mole of the formula as it's written. A relative one has the largest as 100. Brackets give the direction of the field that is absorbed. Only the main shares of the kinetic energy are given.", "The remaining notes are on the crystal's structure and ground state.", "The gap in r²SCAN is typically 20 to 30% too narrow, by our tests."], "caution": "Some of these results are doubtful; see the notes after them.", "values": {"infrared_active_lines": 75, "strongest_line_cm-1": 1087, "its_intensity_km_per_mol": 1594, "total_intensity_km_per_mol": 10287, "highest_polar_longitudinal_frequency_cm-1": 1330, "lines": [{"frequency_cm-1": 76, "symmetry": "A″ (∥ b)", "relative_intensity": 0, "raman_active": true, "kinetic_energy": "O 70%, In 19%"}, {"frequency_cm-1": 93, "symmetry": "A″ (∥ b)", "relative_intensity": 0, "raman_active": true, "kinetic_energy": "O 63%, P 21%, In 16%"}, {"frequency_cm-1": 94, "symmetry": "A′ (⊥ b)", "relative_intensity": 0, "raman_active": true, "kinetic_energy": "O 62%, In 25%"}, {"frequency_cm-1": 104, "symmetry": "A′ (⊥ b)", "relative_intensity": 0, "raman_active": true, "kinetic_energy": "O 78%"}, {"frequency_cm-1": 108, "symmetry": "A″ (∥ b)", "relative_intensity": 0, "raman_active": true, "kinetic_energy": "O 54%, P 25%, In 22%"}, {"frequency_cm-1": 116, "symmetry": "A′ (⊥ b)", "relative_intensity": 0, "raman_active": true, "kinetic_energy": "O 62%, P 25%"}, {"frequency_cm-1": 120, "symmetry": "A″ (∥ b)", "relative_intensity": 0, "raman_active": true, "kinetic_energy": "O 74%, P 17%"}, {"frequency_cm-1": 127, "symmetry": "A′ (⊥ b)", "relative_intensity": 0, "raman_active": true, "kinetic_energy": "O 85%"}, {"frequency_cm-1": 132, "symmetry": "A″ (∥ b)", "relative_intensity": 0, "raman_active": true, "kinetic_energy": "O 55%, In 35%"}, {"frequency_cm-1": 141, "symmetry": "A′ (⊥ b)", "relative_intensity": 0, "raman_active": true, "kinetic_energy": "O 67%, In 19%"}, {"frequency_cm-1": 141, "symmetry": "A″ (∥ b)", "relative_intensity": 0, "raman_active": true, "kinetic_energy": "O 66%, In 26%"}, {"frequency_cm-1": 164, "symmetry": "A′ (⊥ b)", "relative_intensity": 0, "raman_active": true, "kinetic_energy": "O 68%, In 20%"}, {"frequency_cm-1": 167, "symmetry": "A′ (⊥ b)", "relative_intensity": 4, "raman_active": true, "kinetic_energy": "O 49%, In 46%"}, {"frequency_cm-1": 178, "symmetry": "A″ (∥ b)", "relative_intensity": 1, "raman_active": true, "kinetic_energy": "O 48%, In 43%"}, {"frequency_cm-1": 199, "symmetry": "A″ (∥ b)", "relative_intensity": 0, "raman_active": true, "kinetic_energy": "O 72%, P 16%"}, {"frequency_cm-1": 210, "symmetry": "A″ (∥ b)", "relative_intensity": 3, "raman_active": true, "kinetic_energy": "O 65%, In 20%"}, {"frequency_cm-1": 218, "symmetry": "A′ (⊥ b)", "relative_intensity": 2, "raman_active": true, "kinetic_energy": "O 74%, P 15%"}, {"frequency_cm-1": 219, "symmetry": "A″ (∥ b)", "relative_intensity": 0, "raman_active": true, "kinetic_energy": "O 80%, P 17%"}, {"frequency_cm-1": 243, "symmetry": "A′ (⊥ b)", "relative_intensity": 5, "raman_active": true, "kinetic_energy": "O 58%, In 26%, P 17%"}, {"frequency_cm-1": 252, "symmetry": "A′ (⊥ b)", "relative_intensity": 6, "raman_active": true, "kinetic_energy": "O 69%, In 19%"}, {"frequency_cm-1": 255, "symmetry": "A″ (∥ b)", "relative_intensity": 3, "raman_active": true, "kinetic_energy": "O 86%"}, {"frequency_cm-1": 264, "symmetry": "A′ (⊥ b)", "relative_intensity": 0, "raman_active": true, "kinetic_energy": "O 92%"}, {"frequency_cm-1": 276, "symmetry": "A″ (∥ b)", "relative_intensity": 6, "raman_active": true, "kinetic_energy": "O 74%, In 17%"}, {"frequency_cm-1": 281, "symmetry": "A′ (⊥ b)", "relative_intensity": 7, "raman_active": true, "kinetic_energy": "O 67%, In 16%, P 16%"}, {"frequency_cm-1": 291, "symmetry": "A″ (∥ b)", "relative_intensity": 0, "raman_active": true, "kinetic_energy": "O 80%, P 16%"}, {"frequency_cm-1": 300, "symmetry": "A″ (∥ b)", "relative_intensity": 0, "raman_active": true, "kinetic_energy": "O 68%, P 22%"}, {"frequency_cm-1": 304, "symmetry": "A′ (⊥ b)", "relative_intensity": 0, "raman_active": true, "kinetic_energy": "O 81%, P 18%"}, {"frequency_cm-1": 336, "symmetry": "A″ (∥ b)", "relative_intensity": 0, "raman_active": true, "kinetic_energy": "O 88%"}, {"frequency_cm-1": 346, "symmetry": "A′ (⊥ b)", "relative_intensity": 0, "raman_active": true, "kinetic_energy": "O 87%"}, {"frequency_cm-1": 355, "symmetry": "A″ (∥ b)", "relative_intensity": 0, "raman_active": true, "kinetic_energy": "O 91%"}, {"frequency_cm-1": 361, "symmetry": "A′ (⊥ b)", "relative_intensity": 0, "raman_active": true, "kinetic_energy": "O 89%"}, {"frequency_cm-1": 366, "symmetry": "A″ (∥ b)", "relative_intensity": 0, "raman_active": true, "kinetic_energy": "O 85%"}, {"frequency_cm-1": 377, "symmetry": "A′ (⊥ b)", "relative_intensity": 0, "raman_active": true, "kinetic_energy": "O 87%"}, {"frequency_cm-1": 390, "symmetry": "A″ (∥ b)", "relative_intensity": 5, "raman_active": true, "kinetic_energy": "O 88%"}, {"frequency_cm-1": 396, "symmetry": "A′ (⊥ b)", "relative_intensity": 4, "raman_active": true, "kinetic_energy": "O 87%"}, {"frequency_cm-1": 410, "symmetry": "A′ (⊥ b)", "relative_intensity": 4, "raman_active": true, "kinetic_energy": "O 84%, P 16%"}, {"frequency_cm-1": 431, "symmetry": "A′ (⊥ b)", "relative_intensity": 0, "raman_active": true, "kinetic_energy": "O 88%"}, {"frequency_cm-1": 440, "symmetry": "A″ (∥ b)", "relative_intensity": 3, "raman_active": true, "kinetic_energy": "O 91%"}, {"frequency_cm-1": 459, "symmetry": "A″ (∥ b)", "relative_intensity": 0, "raman_active": true, "kinetic_energy": "O 87%"}, {"frequency_cm-1": 470, "symmetry": "A′ (⊥ b)", "relative_intensity": 28, "raman_active": true, "kinetic_energy": "O 67%, P 32%"}, {"frequency_cm-1": 474, "symmetry": "A″ (∥ b)", "relative_intensity": 0, "raman_active": true, "kinetic_energy": "O 65%, P 35%"}, {"frequency_cm-1": 495, "symmetry": "A″ (∥ b)", "relative_intensity": 18, "raman_active": true, "kinetic_energy": "O 61%, P 38%"}, {"frequency_cm-1": 499, "symmetry": "A′ (⊥ b)", "relative_intensity": 3, "raman_active": true, "kinetic_energy": "O 72%, P 28%"}, {"frequency_cm-1": 512, "symmetry": "A″ (∥ b)", "relative_intensity": 6, "raman_active": true, "kinetic_energy": "O 68%, P 30%"}, {"frequency_cm-1": 521, "symmetry": "A′ (⊥ b)", "relative_intensity": 1, "raman_active": true, "kinetic_energy": "O 67%, P 30%"}, {"frequency_cm-1": 531, "symmetry": "A″ (∥ b)", "relative_intensity": 0, "raman_active": true, "kinetic_energy": "O 63%, P 34%"}, {"frequency_cm-1": 535, "symmetry": "A′ (⊥ b)", "relative_intensity": 18, "raman_active": true, "kinetic_energy": "O 64%, P 34%"}, {"frequency_cm-1": 553, "symmetry": "A′ (⊥ b)", "relative_intensity": 2, "raman_active": true, "kinetic_energy": "O 68%, P 30%"}, {"frequency_cm-1": 556, "symmetry": "A″ (∥ b)", "relative_intensity": 0, "raman_active": true, "kinetic_energy": "O 65%, P 33%"}, {"frequency_cm-1": 590, "symmetry": "A′ (⊥ b)", "relative_intensity": 6, "raman_active": true, "kinetic_energy": "O 76%, P 24%"}, {"frequency_cm-1": 593, "symmetry": "A″ (∥ b)", "relative_intensity": 1, "raman_active": true, "kinetic_energy": "O 76%, P 22%"}, {"frequency_cm-1": 665, "symmetry": "A′ (⊥ b)", "relative_intensity": 1, "raman_active": true, "kinetic_energy": "P 50%, O 50%"}, {"frequency_cm-1": 697, "symmetry": "A″ (∥ b)", "relative_intensity": 7, "raman_active": true, "kinetic_energy": "P 53%, O 46%"}, {"frequency_cm-1": 708, "symmetry": "A″ (∥ b)", "relative_intensity": 2, "raman_active": true, "kinetic_energy": "O 51%, P 49%"}, {"frequency_cm-1": 736, "symmetry": "A′ (⊥ b)", "relative_intensity": 3, "raman_active": true, "kinetic_energy": "P 73%, O 27%"}, {"frequency_cm-1": 758, "symmetry": "A′ (⊥ b)", "relative_intensity": 6, "raman_active": true, "kinetic_energy": "P 65%, O 35%"}, {"frequency_cm-1": 783, "symmetry": "A″ (∥ b)", "relative_intensity": 0, "raman_active": true, "kinetic_energy": "P 79%, O 21%", "motion": "stretches P–O"}, {"frequency_cm-1": 944, "symmetry": "A′ (⊥ b)", "relative_intensity": 58, "raman_active": true, "kinetic_energy": "O 87%", "motion": "stretches P–O"}, {"frequency_cm-1": 989, "symmetry": "A″ (∥ b)", "relative_intensity": 10, "raman_active": true, "kinetic_energy": "O 82%, P 18%", "motion": "stretches P–O"}, {"frequency_cm-1": 1010, "symmetry": "A″ (∥ b)", "relative_intensity": 83, "raman_active": true, "kinetic_energy": "O 80%, P 20%", "motion": "stretches P–O"}, {"frequency_cm-1": 1046, "symmetry": "A′ (⊥ b)", "relative_intensity": 4, "raman_active": true, "kinetic_energy": "O 73%, P 27%", "motion": "stretches P–O"}, {"frequency_cm-1": 1087, "symmetry": "A′ (⊥ b)", "relative_intensity": 100, "raman_active": true, "kinetic_energy": "O 75%, P 25%", "motion": "stretches P–O"}, {"frequency_cm-1": 1098, "symmetry": "A″ (∥ b)", "relative_intensity": 24, "raman_active": true, "kinetic_energy": "O 83%, P 17%", "motion": "stretches P–O"}, {"frequency_cm-1": 1117, "symmetry": "A″ (∥ b)", "relative_intensity": 12, "raman_active": true, "kinetic_energy": "O 85%", "motion": "stretches P–O"}, {"frequency_cm-1": 1118, "symmetry": "A′ (⊥ b)", "relative_intensity": 0, "raman_active": true, "kinetic_energy": "O 88%", "motion": "stretches P–O"}, {"frequency_cm-1": 1129, "symmetry": "A′ (⊥ b)", "relative_intensity": 6, "raman_active": true, "kinetic_energy": "O 89%", "motion": "stretches P–O"}, {"frequency_cm-1": 1162, "symmetry": "A″ (∥ b)", "relative_intensity": 0, "raman_active": true, "kinetic_energy": "O 76%, P 24%", "motion": "stretches P–O"}, {"frequency_cm-1": 1169, "symmetry": "A″ (∥ b)", "relative_intensity": 0, "raman_active": true, "kinetic_energy": "O 75%, P 24%", "motion": "stretches P–O"}, {"frequency_cm-1": 1201, "symmetry": "A′ (⊥ b)", "relative_intensity": 4, "raman_active": true, "kinetic_energy": "O 72%, P 28%", "motion": "stretches P–O"}, {"frequency_cm-1": 1219, "symmetry": "A′ (⊥ b)", "relative_intensity": 4, "raman_active": true, "kinetic_energy": "O 56%, P 44%", "motion": "stretches P–O"}, {"frequency_cm-1": 1225, "symmetry": "A″ (∥ b)", "relative_intensity": 3, "raman_active": true, "kinetic_energy": "O 58%, P 42%", "motion": "stretches P–O"}, {"frequency_cm-1": 1237, "symmetry": "A′ (⊥ b)", "relative_intensity": 92, "raman_active": true, "kinetic_energy": "O 58%, P 42%", "motion": "stretches P–O"}, {"frequency_cm-1": 1254, "symmetry": "A″ (∥ b)", "relative_intensity": 29, "raman_active": true, "kinetic_energy": "O 56%, P 44%", "motion": "stretches P–O"}, {"frequency_cm-1": 1258, "symmetry": "A′ (⊥ b)", "relative_intensity": 48, "raman_active": true, "kinetic_energy": "O 58%, P 42%", "motion": "stretches P–O"}, {"frequency_cm-1": 1328, "symmetry": "A″ (∥ b)", "relative_intensity": 1, "raman_active": true, "kinetic_energy": "O 59%, P 41%", "motion": "stretches P–O"}]}, "structure": {"cell": {"a": 13.616, "b": 6.611, "c": 9.703, "beta": 127.56}, "sites": [["In", "4a", 0, 0.2352, 0], ["P", "4a", 0.1447, 0.1045, 0.8289], ["P", "4a", 0.2438, 0.4291, 0.7293], ["P", "4a", 0.355, 0.0835, 0.671], ["O", "4a", 0.0367, 0.1198, 0.831], ["O", "4a", 0.1359, 0.0478, 0.2086], ["O", "4a", 0.1605, 0.4167, 0.0973], ["O", "4a", 0.1685, 0.3211, 0.785], ["O", "4a", 0.2599, 0.2599, 0.6267], ["O", "4a", 0.27, 0.073, 0.0189], ["O", "4a", 0.3661, 0.4944, 0.8902], ["O", "4a", 0.397, 0.0142, 0.3372], ["O", "4a", 0.4523, 0.1621, 0.6598]], "relaxed_in": "r²SCAN", "starting_structure": "a calculated one from the Materials Project"}, "ground_state": {"method": "r²SCAN", "program": "dft", "energy_above_hull_meV_per_atom": 0, "magnetic_order": "none"}, "notes_on_the_results": {"notes": ["The second strongest line, at 1237 cm⁻¹, is 92% as strong as the strongest, so a small error could make them change places.", "The Born charges, as means over directions and each element's atoms, are 3.61 for In, 3.75 for P and −1.65 for O. A line's dipole needn't follow from the mean Born charges, since their principal values run from −3.51 to −0.87 for O."]}, "run_times": {"this_property": ["r²SCAN DFPT Γ-point phonons, permittivity and Born charges with their ground state (26 atoms, 36 k-points, further k-points of its own for the field's response): 65 s on 16 vCPUs (AMD EPYC)."]}}